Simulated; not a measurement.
{"formula": "GeVTe3", "space_group": "P-1", "property": "electric field gradients and quadrupole couplings", "method": {"name": "r²SCAN+rVV10", "program": "dft", "known_error": "In our tests on 74 crystals, none a known magnet or with a U, 83 quadrupole couplings lay typically 10% from the measured ones, but small ones can be far off, and in four salts with nearly degenerate d orbitals Fe's Mössbauer splittings were mostly 1.6 to 3 times too large."}, "notes": ["The gradients are for atoms at rest. Vzz is the tensor's principal value of largest size. A coupling is the size of eQVzz/h, for the isotope's tabulated quadrupole moment Q (Stone, IAEA, INDC(NDS)-0833, 2021). A site's number counts its element's sites in the structure's order.", "Spin–orbit coupling is left out, which can move the gradients at and beside Te. In our tests it moved some heavy elements' by next to nothing, and Bi's in Bi₂Se₃ by over half.", "The gradients are those of the magnetic state, whose order, uneven filling of the orbitals or slight distortion can give a site a gradient or an asymmetry that the structure's symmetry forbids. Where it makes a site's atoms differ, the largest is given. An NQR line leaves out the hyperfine field of that order, which would split it.", "The remaining notes are on the crystal's structure and ground state.", "r²SCAN+rVV10 can give a metal moments that are too large, or that the real one lacks, and can choose the wrong order."], "caution": "Some of these results are doubtful; see the notes after them.", "values": {"sites": {"Ge": {"Vzz_1e21_V_per_m2": -6.34, "asymmetry": 0.34, "isotope": "73Ge", "quadrupole_coupling_size_MHz": 30.1, "highest_NQR_line_MHz": 4.96}, "V": {"Vzz_1e21_V_per_m2": -4.62, "asymmetry": 0.86, "Vzz_axis": "at 77° to its shortest bond (to Te)", "isotope": "51V", "quadrupole_coupling_size_MHz": 5.81, "highest_NQR_line_MHz": 1.15}, "Te1": {"Vzz_1e21_V_per_m2": 42.7, "asymmetry": 0.19}, "Te2": {"Vzz_1e21_V_per_m2": 39.5, "asymmetry": 0.19}, "Te3": {"Vzz_1e21_V_per_m2": 42.9, "asymmetry": 0.19}}}, "structure": {"cell": {"a": 6.874, "b": 6.901, "c": 7.894, "alpha": 116.16, "beta": 90.18, "gamma": 119.18}, "sites": [["Ge", "2i", 0.0592, 0.1176, 0.1755], ["V", "2i", 0.3403, 0.6597, 0.0033], ["Te", "2i", 0.0807, 0.5321, 0.2529], ["Te", "2i", 0.2745, 0.189, 0.7381], ["Te", "2i", 0.4509, 0.1668, 0.2498]], "relaxed_in": "r²SCAN+rVV10", "starting_structure": "a calculated one from the Alexandria database"}, "ground_state": {"method": "r²SCAN+rVV10", "program": "dft", "energy_above_hull_meV_per_atom": 44, "magnetic_order": "antiferromagnetic", "kind_of_order_is_decided_in_this_method": false}, "notes_on_the_results": {"notes": ["By Löwdin's projections, V's d orbitals hold 3.73 electrons, and dxy + dx²−y² − (dxz + dyz)/2 − dz² is −0.35, with z along the axis of Vzz. These counts move charge from anions to cations, so they compare only between sites with like neighbours, and to about 0.03 electron. A positive imbalance makes Vzz more positive, but uneven p orbitals, which aren't counted, often outweigh it.", "At Ge, Te1, Te2 and Te3, a coarser mesh of k-points may change the gradient by up to a quarter, or by 0.04 × 10²¹ V/m² where it is small.", "Where the asymmetry is near 1, Vzz's sign and axis say little.", "The remaining notes are on the crystal's structure and ground state.", "The magnetic order is undecided, since the lowest states are too close to rank with confidence.", "The ground state's bands, in r²SCAN+rVV10, touch or overlap only slightly, and that functional can close a real gap.", "Spin–orbit coupling takes the ground state's density of states at the Fermi level from 0.09 to 0.23 per eV per atom."]}, "run_times": {"this_property": ["r²SCAN+rVV10 single point with electric field gradients, 2 runs (20 atoms, spin-polarised): 2.1 min (168 k-points) and 5.8 min (360 k-points) on 16 vCPUs (AMD EPYC).", "r²SCAN+rVV10 single point (20 atoms, 192 k-points, spin-polarised): 3.0 min on 16 vCPUs (AMD EPYC).", "Together these used 2.9 vCPU-hours."]}}